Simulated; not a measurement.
{"formula": "LuTaO4", "space_group": "C2/c", "property": "point defect", "of": {"defect": "interstitial Ta"}, "method": {"name": "r²SCAN supercell at one k-point, searched from several starting structures in PBEsol, relaxed in VASP, given its energies by single points in our DFT code, corrected for its size, and set against HSE06's band edges", "program": "VASP 6.6.1 for the supercells' structures, with our DFT code for their energies, our DFT code for the band edges and the permittivity, and pydefect 0.10.1 for the correction", "known_error": "This sort of defect wasn't checked systematically, but donors' levels deeper than 0.1 eV were 0.4 eV from measured ones on average, and anion vacancies' 0.6 eV; formation energies were 0.5 eV off for Schottky and Frenkel pairs, nearly all in halides, and a like calculation of neutral oxygen vacancies was 0.8 eV off. All those tests but the oxygen vacancies' had VASP's energies for the supercells, and not our DFT code's. The cells weren't relaxed again in our DFT code, which would usually change the energies only slightly. A capture's relaxation and emission peak are more sensitive to that."}, "notes": ["Charges from +5 to −1 were calculated, in a supercell of 60 atoms whose images lie 9.7 Å apart. There, at one mean-value k-point, away from Γ, VASP relaxed 20 defect structures with PBEsol, and then, with r²SCAN, the best at each charge that the defect held. A relaxation stops, often at its first step in the second functional, once it is predicted to gain under 4 meV more in the first or 8 meV in the second, and that gain is counted. One that runs out of steps may have up to 50 meV left. The size correction (after Kumagai and Oba) uses a static permittivity of 14 to 29 by axis.", "The remaining notes are on the crystal's structure and ground state.", "In a wide-gap oxide of Ti, V, Nb, Ta, Mo or W, the gap in r²SCAN is typically 0 to 15% below the measured edge of absorption, by our tests."], "caution": "Some of these results are doubtful; see the notes after them.", "structure": {"cell": {"a": 6.918, "b": 10.831, "c": 5.025, "beta": 131.04}, "sites": [["Lu", "4e", 0, 0.1314, 0.25], ["Ta", "4e", 0, 0.6033, 0.25], ["O", "8f", 0.1612, 0.2887, 0.6608], ["O", "8f", 0.246, 0.4684, 0.2173]], "relaxed_in": "r²SCAN", "starting_structure": "a calculated one from the Materials Project"}, "values": {"host_band_gap_eV": 5.72, "stable_charges": [5, 3, 2, 1, 0, -1], "transition_levels": [{"charges": "+5/+3", "above_valence_band_eV": 3.25, "below_conduction_band_eV": 2.47}, {"charges": "+3/+2", "above_valence_band_eV": 3.58, "below_conduction_band_eV": 2.14}, {"charges": "+2/+1", "above_valence_band_eV": 3.63, "below_conduction_band_eV": 2.08}, {"charges": "+1/0", "above_valence_band_eV": 4.33, "below_conduction_band_eV": 1.39}, {"charges": "0/-1", "above_valence_band_eV": 4.66, "below_conduction_band_eV": 1.06}], "formation_energy_with_fermi_level_at_valence_band_top_eV": {"+5": -13.07, "+4": -9.56, "+3": -6.56, "+2": -2.98, "+1": 0.66, "0": 4.98, "-1": 9.64}, "formation_energy_with_fermi_level_in_mid_gap_eV": 1.23, "growth_for_these_energies": {"favours_the_defect": "most", "chemical_potentials_from_elements_at_0_K_eV": {"Ta": 0.0}, "in_equilibrium_with": ["elemental Ta"]}, "opposite_growth": {"chemical_potentials_from_elements_at_0_K_eV": {"Ta": -8.73}, "in_equilibrium_with": ["O₂ gas at 1000 K and 1 bar", "solid Lu₂O₃ from the Materials Project"], "adds_to_formation_energy_eV": 8.73}, "unpaired_electrons": {"+5": 0, "+3": 0, "+2": 1, "+1": 0, "0": 1, "-1": 0}, "capture_of_a_carrier": {"charge_before": 3, "captures": "hole", "zero_phonon_line_eV": 3.0, "relaxation_energy_eV": 0.96, "mean_phonon_energy_meV": 56, "huang_rhys_factor": null, "classical_barrier_to_nonradiative_capture_eV": null, "emission_peak_if_radiative_eV": 2.04, "emission_width_at_300_K_eV": 0.61}}, "ground_state": {"method": "r²SCAN", "program": "our DFT code", "energy_above_hull_meV_per_atom": 0, "magnetic_order": "none"}, "notes_on_the_results": {"notes": ["Aligned by the mean electrostatic potential, HSE06's valence-band top lies 0.74 eV below r²SCAN's, and its conduction-band bottom 0.37 eV above r²SCAN's, whose gap is 4.60 eV with the supercell's settings. These values leave out spin–orbit coupling, which narrows the ground state's gap by 0.05 eV. Unless it is said below, a deep level stays put while those edges move, so its depth changes by that edge's shift.", "The formation energies and levels are from single points in our DFT code with r²SCAN, at the same k-point, on the structures that VASP relaxed: the perfect cell's and the defect's at charges of +5, +4, +3, +2, +1, 0 and −1. The elements' energies are our DFT code's too, as the chemical potentials are. The structures, the spins, the orbitals that decide which states count and the relaxation that follows a capture are VASP's. So are r²SCAN's own gap and band edges above, and the energy by which the perfect crystal traps a carrier, which therefore compares only roughly with the energies here.", "The level (+5/+3) takes more than one electron at once (negative U), and there the charge +4 lies 0.26 eV higher.", "At a charge of +3, it has 6 O at 1.97 to 2.24 Å. At a charge of +2, with one unpaired electron and 74% of the atoms' spin on two Ta, it has 6 O at 2.03 to 2.26 Å. At a charge of +1, it has 6 O at 2.08 to 2.24 Å. At a charge of +5, it has 6 O at 1.85 to 2.08 Å, and one Ta atom has moved 1.1 Å away from it. At a charge of 0, with one unpaired electron and 83% of the atoms' spin on three Ta, it has 6 O at 2.10 to 2.24 Å.", "At a charge of +3 the defect can capture a hole from the valence-band top, which frees 3.00 eV. The atoms then move, by 4.4 amu^½ Å in mass-weighted distance, and give 0.96 eV to phonons, so the emission peaks at 2.04 eV. Of that relaxation, 0.33 eV is the correction for the cell's size, mostly for the ions' polarisation beyond it. The motion and its forces are only those within the cell. By the forces that set off that motion, the phonons' mean energy is 56 meV. That makes the band 0.54 eV wide at half its height in the cold, and 0.61 eV at 300 K. The classical barrier to capture and the Huang–Rhys factor are too sensitive to the small forces that were left on the initial structure to be given. Any error in HSE06's gap passes into these energies. This capture is at the level (+4/+3), 3.00 eV above the valence-band top and 2.72 eV below the conduction-band bottom. That isn't among the levels above, since the state at a charge of +4 misses being stable by 0.26 eV where it comes nearest. In that state, with one unpaired electron and 55% of the atoms' spin on one Ta, it has 6 O at 1.96 to 2.11 Å. Stiff modes rule the phonons' mean energy, so a Huang–Rhys factor made from it would be a lower bound. The hole is taken from its band's edge, though by this method it first traps itself in this crystal, by 0.37 eV, which would lower the zero-phonon line by as much. In our tests in GaN, this method's emission peaks were 0.15 to 0.9 eV too low.", "Where Ta has a partly filled d or f shell, its levels are less sure, since r²SCAN misplaces such a shell. At a charge of +5 the correction for the cell's size is 3.4 eV. It takes the charge as a point, and hasn't been tested here at so high a charge, so what rests on that state is less sure than usual.", "O₂ is taken as no richer than at 1000 K and 1 bar, and all else is at 0 K. With the Fermi level less than 2.61 eV above the valence-band top its energy is below zero, so it would form until it had pushed the Fermi level back.", "The size correction reaches 3.4 eV, so the energy at a charge of +5, +4 and +3 is less sure. The charge +2 is stable by only 0.03 eV, which is within this method's error, so it may not be stable at all. Its structure at a charge of −1 isn't described here, and may differ by bonds that are broken or made. Each charge's spin was chosen in PBEsol, at a k-point that splits degenerate levels, so a higher one may be the true one. Only its likeliest places were calculated, so a lower one may have been missed. Only the nearest neighbours are listed, so longer bonds may be left out. In such a compound of Ta, HSE06's gap may be too wide as well as too narrow, and the levels' depths err with it. The edges' error also passes into the formation energies of charged states, and of those with a shallow or localised carrier.", "Another form of this crystal is 3 meV per atom lower, so this one may be unstable to a distortion that this supercell can't hold."]}, "run_times": {"this_property": ["Our DFT code, r²SCAN single point, 9 runs: from 8 s (12 atoms, 75 k-points) to 93 s (60 atoms, 1 k-point) on 4 vCPUs, summing to 5.7 min.", "Our DFT code, HSE06 single point with band energies (12 atoms, 45 k-points, bands at 4 k-points): 45 s on 16 vCPUs (AMD EPYC).", "Our DFT code, r²SCAN single point with band energies (12 atoms, 147 k-points, bands at 4 k-points): 12 s on 4 vCPUs (AMD EPYC).", "Our DFT code, r²SCAN DFPT Γ-point phonons, permittivity and Born charges with their ground state (12 atoms, 75 k-points, further k-points of its own for the field's response): 20 s on 16 vCPUs (AMD EPYC).", "pydefect, finite-size charge corrections, 25 runs: 2 to 3 s each on 4 vCPUs (AMD EPYC), summing to 65 s.", "Its runs, timed or not, include those on the perfect crystal, and any on an element, but not those behind its hull of competing phases."]}}